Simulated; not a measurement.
{"series": "the step X–H + H on an anion → bare X + H₂, in a cell of charge +1 (X is the site's own atom), at the dangling bonds in a stack of GeO₂ on Ge(001)", "what_changes": "the site", "about": "These values are gathered from the members' own records, and the series may have further members that aren't given here. A pair of members is compared in the methods that have both. The methods disagree on it if two put it in opposite orders, each by more than any stated margin, and it's otherwise too close to tell if one is within that margin. Signs are counted likewise. A percentage is null where the mean size is within the margin. Agreement between methods doesn't show that they're right.", "quantities": [{"quantity": "the barrier from the start, in eV", "methods_and_checks": ["Plane-wave PAW DFT, with waves that fade out about a cutoff of 510 eV and end at 561, the one k-point (¼, ¼, ¼) and 0.01 eV of Gaussian smearing. A learned potential proposed each route, and r²SCAN and HSE06 each relaxed its ends and its elastic band, unless a member's note says otherwise. The other hybrids are single points on HSE06's path, and the other functionals on r²SCAN's. Each member has its own lowest route, so the partner atoms can differ, as well as what the series changes. A route has a start and an end. Each is this route's own local minimum, with the reactants or the products side by side, and their lowest form can lie well under it. A site alone was relaxed once from the clean stack's structure, with no search for lower forms. Against 10 measured activation energies of H₂'s reaction with dangling bonds and of the H's loss, with zero-point terms, HSE06 was 0.35 eV off on average (16% of their size). That missed our marks, but beat predicting no change between like cases. The others' mean misses were: HISS 0.36 eV (17%), r²SCAN 0.39 eV (18%). At the Si and Ge of a channel, its barriers counted from H₂ in the gas were on average 0.33 eV too low (21%), and its energies to free an H atom 0.48 eV too high (18%). Some of the measured barriers count from H₂ dissolved in the oxide, which could move that first error by 0.1 eV (6%) either way. Those are all in Si, SiGe, SiC or SiO₂, and no other material's, passivant's or step's energy was checked. For GeO₂ on Ge(001), the HSE06 barrier for holes from Ge into amorphous GeO₂, as a mean over its interfaces, is 0.64 eV (16%) under the median of 3 laboratories' measurements, which span 0.9 eV. "], "members": [{"member": "a dangling bond on Ge, backed by three Ge, at H101, 1.5 Å into the Ge from interface 2, Ge(001) under GeO₂", "note": "In r²SCAN the top still has the end's bonds unstretched. They change between other images, where a top of their own wasn't climbed, and could be higher. In r²SCAN another route's start, with the reactants placed otherwise, lies 0.06 eV under this one's, so the barrier from there is that much higher.", "HSE06": 1.48, "HISS": 1.6, "r²SCAN": 1.33}, {"member": "a dangling bond on Ge, backed by three Ge, at H102, 1.5 Å into the Ge from interface 2, Ge(001) under GeO₂", "note": "In HSE06 the end lies under 0.03 eV below the top, and so is hardly a minimum. In r²SCAN another route's start, with the reactants placed otherwise, lies 0.35 eV under this one's, so the barrier from there is that much higher.", "HSE06": 0.93, "HISS": 0.96, "r²SCAN": 0.86}, {"member": "a dangling bond on Ge, backed by three Ge, at H98, 0.9 Å into the Ge from interface 1, Ge(001) under GeO₂", "note": "In HSE06 the program warned that the band's barrier is doubtful. In HSE06 no point of the path is higher than its end, which stands for the top. In r²SCAN the end lies under 0.03 eV below the top, and so is hardly a minimum.", "HSE06": 1.36, "HISS": 1.45, "r²SCAN": 1.24}, {"member": "a dangling bond on Ge, backed by three O, at H104, 3.7 Å into the amorphous GeO₂ from interface 2, Ge(001) under GeO₂", "note": "In r²SCAN the end lies under 0.03 eV below the top, and so is hardly a minimum.", "HSE06": 1.49, "HISS": 1.55, "r²SCAN": 1.37}, {"member": "a dangling bond on Ge, backed by two Ge and one O, at H99, 0.9 Å into the Ge from interface 1, Ge(001) under GeO₂", "note": "In r²SCAN another route's start, with the reactants placed otherwise, lies 0.54 eV under this one's, so the barrier from there is that much higher. The two paths differ in whether Ge92–O145 changes, so some of the functionals' spread may come from that.", "HSE06": 0.89, "HISS": 1.02, "r²SCAN": 0.82}], "agreement": {"margin": 0.05, "all methods": {"on_each_member's_sign": {"agree": 5, "disagree": 0}, "on_each_pair's_order": {"agree": 8, "disagree": 0, "too_close_to_tell": 2}}, "HISS against HSE06": {"on_each_member's_sign": {"agree": 5, "disagree": 0}, "on_each_pair's_order": {"agree": 8, "disagree": 0, "too_close_to_tell": 2}, "mean_difference": 0.086, "mean_absolute_difference_as_percent_of_the_mean_size": 7.0, "mean_absolute_difference_in_changes_between_members_as_percent_of_their_mean_size": 14.9}, "r²SCAN against HSE06": {"on_each_member's_sign": {"agree": 5, "disagree": 0}, "on_each_pair's_order": {"agree": 8, "disagree": 0, "too_close_to_tell": 2}, "mean_difference": -0.106, "mean_absolute_difference_as_percent_of_the_mean_size": 8.6, "mean_absolute_difference_in_changes_between_members_as_percent_of_their_mean_size": 12.0}}}, {"quantity": "the reverse barrier, in eV", "methods_and_checks": ["Plane-wave PAW DFT, with waves that fade out about a cutoff of 510 eV and end at 561, the one k-point (¼, ¼, ¼) and 0.01 eV of Gaussian smearing. A learned potential proposed each route, and r²SCAN and HSE06 each relaxed its ends and its elastic band, unless a member's note says otherwise. The other hybrids are single points on HSE06's path, and the other functionals on r²SCAN's. Each member has its own lowest route, so the partner atoms can differ, as well as what the series changes. A route has a start and an end. Each is this route's own local minimum, with the reactants or the products side by side, and their lowest form can lie well under it. A site alone was relaxed once from the clean stack's structure, with no search for lower forms. Against 10 measured activation energies of H₂'s reaction with dangling bonds and of the H's loss, with zero-point terms, HSE06 was 0.35 eV off on average (16% of their size). That missed our marks, but beat predicting no change between like cases. The others' mean misses were: HISS 0.36 eV (17%), r²SCAN 0.39 eV (18%). At the Si and Ge of a channel, its barriers counted from H₂ in the gas were on average 0.33 eV too low (21%), and its energies to free an H atom 0.48 eV too high (18%). Some of the measured barriers count from H₂ dissolved in the oxide, which could move that first error by 0.1 eV (6%) either way. Those are all in Si, SiGe, SiC or SiO₂, and no other material's, passivant's or step's energy was checked. For GeO₂ on Ge(001), the HSE06 barrier for holes from Ge into amorphous GeO₂, as a mean over its interfaces, is 0.64 eV (16%) under the median of 3 laboratories' measurements, which span 0.9 eV. "], "members": [{"member": "a dangling bond on Ge, backed by three Ge, at H102, 1.5 Å into the Ge from interface 2, Ge(001) under GeO₂", "note": "In HSE06 the end lies under 0.03 eV below the top, and so is hardly a minimum. In r²SCAN another route's start, with the reactants placed otherwise, lies 0.35 eV under this one's, so the barrier from there is that much higher.", "HSE06": 0.05, "HISS": 0.04, "r²SCAN": 0.11}, {"member": "a dangling bond on Ge, backed by three Ge, at H98, 0.9 Å into the Ge from interface 1, Ge(001) under GeO₂", "note": "In HSE06 the program warned that the band's barrier is doubtful. In HSE06 no point of the path is higher than its end, which stands for the top. In r²SCAN the end lies under 0.03 eV below the top, and so is hardly a minimum.", "HSE06": 0.0, "HISS": 0.0, "r²SCAN": 0.06}, {"member": "a dangling bond on Ge, backed by three O, at H104, 3.7 Å into the amorphous GeO₂ from interface 2, Ge(001) under GeO₂", "note": "In r²SCAN the end lies under 0.03 eV below the top, and so is hardly a minimum.", "HSE06": 0.04, "HISS": 0.03, "r²SCAN": 0.02}, {"member": "a dangling bond on Ge, backed by two Ge and one O, at H99, 0.9 Å into the Ge from interface 1, Ge(001) under GeO₂", "note": "In r²SCAN another route's start, with the reactants placed otherwise, lies 0.54 eV under this one's, so the barrier from there is that much higher. The two paths differ in whether Ge92–O145 changes, so some of the functionals' spread may come from that.", "HSE06": 0.12, "HISS": 0.17, "r²SCAN": 0.12}], "agreement": {"margin": 0.05, "all methods": {"on_each_member's_sign": {"agree": 1, "disagree": 0, "too_close_to_tell": 3}, "on_each_pair's_order": {"agree": 2, "disagree": 0, "too_close_to_tell": 4}}, "HISS against HSE06": {"on_each_member's_sign": {"agree": 1, "disagree": 0, "too_close_to_tell": 3}, "on_each_pair's_order": {"agree": 3, "disagree": 0, "too_close_to_tell": 3}, "mean_difference": 0.0075, "mean_absolute_difference_as_percent_of_the_mean_size": 33.3, "mean_absolute_difference_in_changes_between_members_as_percent_of_their_mean_size": 51.4}, "r²SCAN against HSE06": {"on_each_member's_sign": {"agree": 1, "disagree": 0, "too_close_to_tell": 3}, "on_each_pair's_order": {"agree": 2, "disagree": 0, "too_close_to_tell": 4}, "mean_difference": 0.025, "mean_absolute_difference_as_percent_of_the_mean_size": 66.7, "mean_absolute_difference_in_changes_between_members_as_percent_of_their_mean_size": 81.1}}}, {"quantity": "the reaction energy, in eV", "methods_and_checks": ["Plane-wave PAW DFT, with waves that fade out about a cutoff of 510 eV and end at 561, the one k-point (¼, ¼, ¼) and 0.01 eV of Gaussian smearing. A learned potential proposed each route, and r²SCAN and HSE06 each relaxed its ends and its elastic band, unless a member's note says otherwise. The other hybrids are single points on HSE06's path, and the other functionals on r²SCAN's. Each member has its own lowest route, so the partner atoms can differ, as well as what the series changes. A route has a start and an end. Each is this route's own local minimum, with the reactants or the products side by side, and their lowest form can lie well under it. A site alone was relaxed once from the clean stack's structure, with no search for lower forms. Against 10 measured activation energies of H₂'s reaction with dangling bonds and of the H's loss, with zero-point terms, HSE06 was 0.35 eV off on average (16% of their size). That missed our marks, but beat predicting no change between like cases. The others' mean misses were: HISS 0.36 eV (17%), r²SCAN 0.39 eV (18%). At the Si and Ge of a channel, its barriers counted from H₂ in the gas were on average 0.33 eV too low (21%), and its energies to free an H atom 0.48 eV too high (18%). Some of the measured barriers count from H₂ dissolved in the oxide, which could move that first error by 0.1 eV (6%) either way. Those are all in Si, SiGe, SiC or SiO₂, and no other material's, passivant's or step's energy was checked. For GeO₂ on Ge(001), the HSE06 barrier for holes from Ge into amorphous GeO₂, as a mean over its interfaces, is 0.64 eV (16%) under the median of 3 laboratories' measurements, which span 0.9 eV. "], "members": [{"member": "a dangling bond on Ge, backed by three Ge, at H102, 1.5 Å into the Ge from interface 2, Ge(001) under GeO₂", "note": "In HSE06 the end lies under 0.03 eV below the top, and so is hardly a minimum. In r²SCAN another route's start, with the reactants placed otherwise, lies 0.35 eV under this one's, so the barrier from there is that much higher.", "HSE06": 0.88, "HISS": 0.92, "r²SCAN": 0.75}, {"member": "a dangling bond on Ge, backed by three Ge, at H98, 0.9 Å into the Ge from interface 1, Ge(001) under GeO₂", "note": "In HSE06 the program warned that the band's barrier is doubtful. In HSE06 no point of the path is higher than its end, which stands for the top. In r²SCAN the end lies under 0.03 eV below the top, and so is hardly a minimum.", "HSE06": 1.36, "HISS": 1.45, "r²SCAN": 1.18}, {"member": "a dangling bond on Ge, backed by three O, at H104, 3.7 Å into the amorphous GeO₂ from interface 2, Ge(001) under GeO₂", "note": "In r²SCAN the end lies under 0.03 eV below the top, and so is hardly a minimum.", "HSE06": 1.44, "HISS": 1.53, "r²SCAN": 1.35}, {"member": "a dangling bond on Ge, backed by two Ge and one O, at H99, 0.9 Å into the Ge from interface 1, Ge(001) under GeO₂", "note": "In r²SCAN another route's start, with the reactants placed otherwise, lies 0.54 eV under this one's, so the barrier from there is that much higher. The two paths differ in whether Ge92–O145 changes, so some of the functionals' spread may come from that.", "HSE06": 0.77, "HISS": 0.85, "r²SCAN": 0.7}], "agreement": {"margin": 0.05, "all methods": {"on_each_member's_sign": {"agree": 4, "disagree": 0}, "on_each_pair's_order": {"agree": 5, "disagree": 0, "too_close_to_tell": 1}}, "HISS against HSE06": {"on_each_member's_sign": {"agree": 4, "disagree": 0}, "on_each_pair's_order": {"agree": 6, "disagree": 0}, "mean_difference": 0.075, "mean_absolute_difference_as_percent_of_the_mean_size": 6.7, "mean_absolute_difference_in_changes_between_members_as_percent_of_their_mean_size": 6.4}, "r²SCAN against HSE06": {"on_each_member's_sign": {"agree": 4, "disagree": 0}, "on_each_pair's_order": {"agree": 5, "disagree": 0, "too_close_to_tell": 1}, "mean_difference": -0.118, "mean_absolute_difference_as_percent_of_the_mean_size": 10.6, "mean_absolute_difference_in_changes_between_members_as_percent_of_their_mean_size": 14.9}}}]}